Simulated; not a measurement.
{"material": "amorphous Zn₅₀Ge₃₀In₂₀ oxide", "nominal_atomic_percent": {"Ge": 12.5, "In": 8.33, "O": 58.33, "Zn": 20.83}, "how_its_cells_were_made": "The learned potential PET-MAD-S 1.6 cooled 6 melts of about 97 atoms (starting temperature 3300 to 3600 K) at 73 to 80 K/ps, with its pressure corrected to DFT's, to 45% of their starting temperature, and then to 300 K in a few ps. VASP, in r²SCAN+rVV10 without spin, then relaxed each glass's atoms and volume at 0 K. Springs kept the hot anions from pairing. So fast a quench leaves more disorder than a real glass has, and the composition may really crystallise or unmix.", "cell": "Number 1 of 6. One cell's values scatter about the glass's.", "atoms_in_the_cell": {"Ge": 13, "In": 8, "O": 59, "Zn": 21}, "structure": {"method": "A learned potential's quench, last relaxed in r²SCAN+rVV10 by our DFT code.", "cubic_cell_side_angstrom": 11.061, "positions_angstrom": {"Ge": [[11.06, 8.38, 4.4], [0.32, 3.45, 8.26], [5.8, 4.22, 8.7], [6.67, 8.64, 10.69], [6.74, 0.6, 10.12], [2.47, 8.76, 2.82], [0.87, 5.49, 3.72], [6.58, 7.09, 4.97], [2.77, 0.38, 6.79], [3.5, 1.61, 4.18], [10.38, 3.44, 5.4], [9.02, 11.01, 8.39], [10.89, 6.39, 9.09]], "In": [[10.72, 7.35, 1.28], [3.21, 6.6, 0.4], [8.31, 0.51, 3.87], [3.22, 3.52, 1.67], [9.22, 3.65, 2.31], [0.64, 0.8, 3.26], [3.46, 1.84, 9.58], [1.95, 8.9, 8.56]], "O": [[5.3, 5.83, 4.94], [0.94, 5.1, 8.62], [2.33, 2.02, 2.94], [1.17, 9.6, 3.71], [2.19, 0.91, 5.17], [2.59, 10.52, 9.81], [7.55, 10.21, 10.72], [4.58, 5.8, 1.7], [5.05, 3.39, 10.05], [9.68, 3.55, 8.67], [9.5, 0.82, 6.96], [7.83, 2.32, 2.99], [5.33, 8.99, 0.76], [4.45, 2.94, 4.82], [2.24, 4.8, 0.36], [9.02, 9.32, 8.33], [4.8, 0.48, 3.76], [7.17, 10.16, 2.9], [7.33, 5.0, 9.07], [5.11, 2.92, 2.08], [3.23, 10.11, 2.02], [9.55, 6.43, 8.02], [7.47, 1.96, 10.94], [5.04, 0.46, 10.2], [10.55, 2.67, 3.8], [9.86, 0.6, 9.83], [10.86, 5.33, 2.27], [3.44, 1.77, 7.56], [1.75, 7.72, 1.55], [4.7, 5.33, 7.89], [0.52, 2.93, 6.59], [1.25, 7.13, 4.24], [2.44, 4.84, 3.38], [6.25, 3.31, 7.26], [4.07, 10.35, 6.42], [7.71, 4.65, 1.19], [3.75, 8.05, 3.76], [5.86, 8.54, 9.14], [6.95, 0.99, 5.34], [7.37, 7.19, 0.29], [3.39, 7.79, 9.89], [8.75, 3.58, 5.97], [9.42, 8.83, 0.93], [10.23, 5.92, 10.74], [9.89, 7.82, 3.27], [1.22, 2.39, 9.28], [10.31, 3.01, 0.61], [10.19, 10.94, 4.29], [0.51, 7.88, 9.6], [0.37, 0.27, 1.21], [7.8, 6.65, 6.14], [7.39, 0.74, 8.47], [3.07, 7.79, 7.22], [1.34, 10.53, 7.28], [10.88, 5.08, 5.05], [7.12, 7.13, 3.29], [2.63, 1.87, 0.38], [10.52, 8.72, 6.0], [5.89, 8.62, 5.48]], "Zn": [[5.28, 10.16, 2.35], [3.98, 6.07, 3.56], [0.63, 1.75, 10.98], [10.79, 10.7, 6.19], [8.25, 5.63, 10.59], [0.41, 4.51, 0.38], [7.69, 2.05, 6.77], [5.73, 10.61, 5.45], [6.04, 2.35, 3.72], [3.89, 8.49, 5.7], [8.22, 8.61, 2.52], [4.55, 7.2, 8.35], [9.11, 2.51, 10.14], [4.28, 9.61, 10.2], [2.3, 10.97, 0.62], [8.4, 5.0, 7.33], [6.29, 3.27, 0.69], [6.47, 6.14, 1.77], [4.94, 4.3, 6.11], [9.89, 10.43, 0.21], [8.93, 7.98, 7.0]]}}, "density": {"method": "The volume that VASP's r²SCAN+rVV10 gave after the learned potential's quench.", "known_error": "It was 4% from the measured density (root mean square) in 45 oxide glasses and dense films.", "g_per_cm3": 5.13}, "thermal_conductivity": {"method": "Calculated by the harmonic theory of Allen and Feldman, in r²SCAN+rVV10 without spin, by our plane-wave PAW DFT code. That relaxed the cell's atoms again at its volume, to 0.003 eV/Å, and found its force constants by perturbation theory, at 500 eV and Γ. They were interpolated to 4×4×4 wavevectors, with the long-ranged forces of the Born charges. A mode's diffusivity sums its couplings to the others by the heat flux, and we gave that sum's delta function a Gaussian's standard deviation of 0.96 meV, which is four spacings of the lower half of the modes. The modes have Bose–Einstein statistics, and the structure is frozen at every temperature. Anharmonicity, the long free paths of sound waves, any electrons' heat and a film's interfaces are left out.", "known_error": "It usually reads low, and it failed its check on films. For about 55 bulk oxide glasses at room temperature, it gave a median 0.8 of the measured value, and 0.65 to 1.1 for eight in ten. About a quarter of those were measured as diffusivities, which we multiplied by our own heat capacities. For 19 oxide and nitride films the median was 0.8 too, but that range was 0.5 to 1.6, and it predicted the changes between one laboratory's films no better than assuming none. In–Zn and In–Ga–Zn oxides read 0.45 to 0.75, and no oxide of Hf or Zr could be checked. Other temperatures are nearly unchecked, and the cold values can be much lower still, as Si₃N₄'s was at 100 K.", "at_300_k_w_per_m_k": 0.626, "along_x_y_and_z_at_300_k_w_per_m_k": [0.632, 0.636, 0.611], "by_temperature_w_per_m_k": {"100 K": 0.408, "150 K": 0.503, "200 K": 0.561, "250 K": 0.599, "300 K": 0.626, "400 K": 0.66, "500 K": 0.679, "600 K": 0.69}}, "dielectric_response": {"method": "Perturbation theory in r²SCAN+rVV10 by our DFT code, on a shifted 2×2×2 mesh, with the ions' part from the harmonic modes at Γ. One soft mode can dominate that part in a cell.", "known_error": "These weren't themselves checked against measurements. In 356 oxide cells both constants were a median 2% above those of a method in VASP, whose static constant erred by about 25% against measured oxides. That one was 1.6 to 1.8 times too high for five of nine films with much La or Zr, and only 0.4 to 0.6 of the four highest measured constants, those of Nb₂O₅, SrTa₂O₆, LaLuO₃ and a bismuth borate.", "electronic_dielectric_constant": 3.65, "static_dielectric_constant": 10.8, "mean_born_charges_e": {"Ge": 3.22, "In": 3.15, "O": -1.89, "Zn": 2.12}}, "run_times": ["r²SCAN+rVV10 relaxation, perturbation theory with a field and Allen–Feldman sums in our DFT code (101 atoms): 784 s on 16 vCPUs (AMD EPYC)."]}